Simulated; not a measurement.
{"formula": "BaO2", "space_group": "C2/c", "property": "spin–orbit splittings at the band edges", "method": {"name": "r²SCAN with spin–orbit coupling", "program": "dft", "known_error": "In our tests on 11 semiconductors with no atom heavier than tellurium, r²SCAN's split-off energies were typically 5% under the measured ones (in Carrier and Wei, arXiv:cond-mat/0403409), while its gaps are usually too narrow, and its spin splittings have had only one test against measurement (Sakano et al., arXiv:1205.3005)."}, "notes": ["The bands, and so the gap, were made self-consistent with spin–orbit coupling, with no atom moved.", "The crystal has an inversion, which with time reversal keeps every level twofold, so no band's spins are split.", "Coordinates of k are in the reciprocal axes of the conventional cell.", "The remaining notes are on the crystal's structure and ground state.", "The gap in r²SCAN is typically 20 to 30% too narrow, by our tests."], "values": {"r²SCAN_gap_without_the_coupling_eV": 3.89, "r²SCAN_gap_with_the_coupling_eV": 3.89, "valence_top_at": "zone-boundary point k = (0.5, 0.5, −0.5)", "conduction_bottom_at": "zone-boundary point k = (0.5, 0.5, 0)", "valence_spin_splitting_meV": 0, "valence_spin_splitting_coefficient_α_eV_Å": 0, "conduction_spin_splitting_meV": 0, "conduction_spin_splitting_coefficient_α_eV_Å": 0}, "structure": {"cell": {"a": 6.978, "b": 4.308, "c": 6.764, "beta": 101.95}, "sites": [["Ba", "4e", 0, 0.1712, 0.25], ["O", "8f", 0.1882, 0.371, 0.9433]], "relaxed_in": "r²SCAN", "starting_structure": "a calculated one from the Alexandria database"}, "ground_state": {"method": "r²SCAN", "program": "dft", "energy_above_hull_meV_per_atom": 32, "magnetic_order": "none"}, "notes_on_the_results": {"notes": ["Without the coupling, neither edge is a threefold level that lies clear of the other bands, so no split-off energy is given.", "The remaining notes are on the crystal's structure and ground state.", "The crystal lies 32 meV per atom above another structure of this formula, a measured one (COD 9013413) in space group I4/mmm."]}, "run_times": {"this_property": ["r²SCAN+SOC single point with band energies (6 atoms, 96 k-points, with a search for the band edges over many further k-points): 7 s on 16 vCPUs (AMD EPYC)."]}}